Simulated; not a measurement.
{"formula": "CuScF5", "space_group": "C2/c", "property": "Bader charges", "method": {"name": "r²SCAN+U (U = 3 eV on Cu), with Bader's analysis of the density", "program": "our DFT code", "known_error": "In our tests on over 100 crystals, our DFT code's and VASP's mean charges of an element differed by 0.01 e in the median, and by about 0.3 e at most, in perchlorates, where our DFT code's match a calculation with all the electrons."}, "notes": ["A Bader charge is not an oxidation state: in a salt it's usually smaller, and in an alloy it also counts how the atoms share the space.", "Our own script averages the atoms' charges, and gives any maximum of the density on a bond between two like atoms of a non-metal or metalloid to those atoms.", "The remaining notes are on the crystal's structure and ground state.", "In our tests on five chlorides and bromides, the gap in r²SCAN with a U was up to 1.5 eV too narrow. We have tested no fluoride, whose gap may be several eV too narrow.", "r²SCAN+U can choose the wrong magnetic order, or give one to a crystal that really has none."], "structure": {"cell": {"a": 8.271, "b": 6.876, "c": 6.804, "beta": 111.9}, "sites": [["Cu", "4a", 0, 0, 0], ["Sc", "4e", 0, 0.4458, 0.25], ["F", "4e", 0, 0.1321, 0.25], ["F", "8f", 0.0148, 0.3317, 0.9582], ["F", "8f", 0.2405, 0.0474, 0.6347]], "relaxed_in": "r²SCAN+U (U = 3 eV on Cu)", "starting_structure": "a calculated one from the Alexandria database"}, "values": {"mean_charges_e": {"Cu": 1.48, "Sc": 2.27, "F": -0.75}, "mean_basin_volumes_Å3": {"Cu": 9.6, "Sc": 8.1, "F": 14.4}}, "ground_state": {"method": "r²SCAN+U", "program": "our DFT code", "energy_above_hull_meV_per_atom": 31, "magnetic_order": "antiferromagnetic"}, "run_times": {"this_property": ["Our DFT code, r²SCAN+U single point with Bader charges (14 atoms, 243 k-points, spin-polarised): 52 s on 16 vCPUs (AMD EPYC)."]}}